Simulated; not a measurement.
{"formula": "NiCoCl4", "space_group": "P2/m", "property": "relaxed structure and formation energy", "method": {"name": "r²SCAN+U+rVV10 (U = 2.4 eV on Ni and 2.3 eV on Co)", "program": "dft", "known_error": "On oxides and halides with a U in our tests, it missed measured formation enthalpies by 0.03 eV per atom and volumes by 2% on average. Its competing phases and elements may have used any of our builds. Put on one zero, their energies agreed within 0.13 meV per atom in nine of ten, but about one magnetic run in fifty ended in another state."}, "notes": ["A learned potential took the relaxation's first steps, and DFT finished it. No distortion of lower symmetry was looked for, except any that an order of spins or orbitals brings, so the crystal may be unstable against one.", "The hull is built from a list of measured and predicted phases of these elements, in the same method. Most of those were relaxed by a learned potential and then loosely by DFT, which in a few left the potential's cell as it was.", "The energies of the metals with a U, and of O₂, F₂ and Cl₂, each have a shift that is fitted to measured formation enthalpies.", "A label such as Cl1 counts that element's sites, in the structure's order.", "The formation energy is relative to Ni's fitted energy, Co's fitted energy and Cl₂'s fitted energy.", "Our list of phases has no other structure of this formula, so none was compared.", "Its gap is called direct or indirect in the zone of the magnetic cell, which is twice as large as the crystal's primitive cell and folds its bands.", "In our tests on five chlorides and bromides, the gap in r²SCAN with a U was up to 1.5 eV too narrow.", "r²SCAN+U+rVV10 can choose the wrong magnetic order, or give one to a crystal that really has none."], "caution": "Some of these results are doubtful; see the notes after them.", "structure": {"cell": {"a": 6.092, "b": 3.507, "c": 6.09, "beta": 109.51}, "sites": [["Ni", "1a", 0, 0, 0], ["Co", "1e", 0.5, 0.5, 0], ["Cl", "2m", 0.2513, 0, 0.7682], ["Cl", "2n", 0.2396, 0.5, 0.2313]], "relaxed_in": "r²SCAN+U+rVV10 (U = 2.4 eV on Ni and 2.3 eV on Co)", "before_relaxation": {"source": "a calculated one from the Alexandria database", "space_group": "P2/m", "cell": {"a": 6.135, "b": 3.493, "c": 6.655, "beta": 107.53}, "sites": [["Ni", "1a", 0, 0, 0], ["Co", "1e", 0.5, 0.5, 0], ["Cl", "2m", 0.2607, 0, 0.792], ["Cl", "2n", 0.2315, 0.5, 0.2053]]}}, "values": {"formation_energy_eV_per_atom": -1.048, "energy_above_hull_meV_per_atom": 2, "band_gap_eV": 3.1, "gap_is_direct": false, "least_direct_gap_eV": 3.12, "density_g_per_cm3": 3.51, "volume_Å3_per_atom": 20.44, "magnetic_order": "antiferromagnetic", "kind_of_order_is_decided_in_this_method": true, "net_moment_μB_per_formula_unit": 0.0, "dimensions_of_bonding": 2, "is_polar": false, "nearest_neighbours_Å": {"Ni–Cl": 2.4, "Co–Cl": 2.44}, "neighbours": {"Ni": "6 Cl (2 at 2.40 and 4 at 2.41 Å) [NiCl₆ octahedron, angles 87 to 93°]", "Co": "6 Cl (4 at 2.44 and 2 at 2.45 Å) [CoCl₆ octahedron, angles 86 to 94°]", "Cl1": "1 Ni at 2.40 Å and 2 Co at 2.44 Å", "Cl2": "2 Ni at 2.41 Å and 1 Co at 2.45 Å"}, "shortest_distances_of_other_pairs_Å": {"Ni–Ni": 3.51, "Co–Co": 3.51, "Ni–Co": 3.51}, "lowest_mixture_of_other_formulas": [{"formula": "CoCl2", "space_group": "R-3m", "share_of_atoms": 0.5, "formation_energy_eV_per_atom": -1.06, "structure_is_from": "the Materials Project"}, {"formula": "NiCl2", "space_group": "R-3m", "share_of_atoms": 0.5, "formation_energy_eV_per_atom": -1.039, "structure_is_from": "the Materials Project"}], "energy_above_that_mixture_meV_per_atom": 2}, "notes_on_the_results": {"notes": ["Through its 6 Cl, Ni shares edges with 2 Ni and 4 Co. Through its 6 Cl, Co shares edges with 4 Ni and 2 Co.", "The strongest bonds, judged by their lengths, form layers, and the shortest contact between those is Cl–Cl at 3.66 Å.", "Occupations of the d shells' natural orbitals, out of 1 for each spin, with U = 2.3 eV on Co and 2.4 eV on Ni: Ni, majority 1.00 × 5 and minority 1.00 × 3, 0.18, 0.17; Co, majority 1.00 × 5 and minority 0.99 × 2, 0.14 × 2, 0.03.", "The electrons with a U may settle in several states, and this is the lowest that a search found in this cell."]}, "run_times": {"relaxation_and_ground_state": ["The learned potential PET-OMat, first guess at the structure, which DFT may not use (6 atoms): 9 s on 4 vCPUs (Intel Xeon).", "r²SCAN+U+rVV10 single point, 25 runs: from 7 s (6 atoms, 54 k-points, spin-polarised, light settings) to 30 s (12 atoms, 24 k-points, spin-polarised, light settings) on 4 vCPUs (Intel Xeon), summing to 5.0 min.", "r²SCAN+U+rVV10 single point, 3 runs (12 atoms, spin-polarised, light settings): from 9 s to 14 s (both of those: 75 k-points) on 16 vCPUs (Intel Xeon), summing to 33 s.", "r²SCAN+U+rVV10 search for the lowest filling of the orbitals, 3 runs (spin-polarised, light settings): from 17 s (12 atoms, 8 k-points) to 9.0 min (6 atoms, 30 k-points) on 4 vCPUs (Intel Xeon), summing to 10 min.", "r²SCAN+U+rVV10 relaxation, 5 runs (spin-polarised): from 8 s (6 atoms, 80 k-points, 2 steps) to 21 s (6 atoms, 72 k-points, 8 steps) on 16 vCPUs (Intel Xeon), summing to 71 s.", "r²SCAN+U+rVV10 single point with band energies, 2 runs (12 atoms, 162 k-points, spin-polarised): 22 s (bands at 32 k-points) and 27 s (bands at 93 k-points) on 16 vCPUs (Intel Xeon).", "Together these used 1.7 vCPU-hours."]}}